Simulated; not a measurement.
{"formula": "HfZr3Fe8", "space_group": "R3m", "property": "electric field gradients and quadrupole couplings", "method": {"name": "r²SCAN", "program": "dft", "known_error": "In our tests on 74 crystals, none a known magnet or with a U, 83 quadrupole couplings lay typically 10% from the measured ones, but small ones can be far off, and in four salts with nearly degenerate d orbitals Fe's Mössbauer splittings were mostly 1.6 to 3 times too large."}, "notes": ["The gradients are for atoms at rest. Vzz is the tensor's principal value of largest size. A coupling is the size of eQVzz/h, for the isotope's tabulated quadrupole moment Q (Stone, IAEA, INDC(NDS)-0833, 2021). A site's number counts its element's sites in the structure's order.", "Spin–orbit coupling is left out, which can move the gradients at and beside Hf. In our tests it moved some heavy elements' by next to nothing, and Bi's in Bi₂Se₃ by over half.", "The gradients are those of the magnetic state, whose order, uneven filling of the orbitals or slight distortion can give a site a gradient or an asymmetry that the structure's symmetry forbids. Where it makes a site's atoms differ, the largest is given. An NQR line leaves out the hyperfine field of that order, which would split it.", "The remaining notes are on the crystal's structure and ground state.", "r²SCAN puts the magnetic metals Cr, Fe and Co too low in energy beside many of their compounds, so one that has been made can seem unstable, most of all where that element is among its competing phases.", "r²SCAN can give a metal moments that are too large, or that the real one lacks, and can choose the wrong order."], "caution": "Some of these results are doubtful; see the notes after them.", "values": {"sites": {"Hf": {"Vzz_1e21_V_per_m2": 0.39, "asymmetry": 0.0, "Vzz_axis": "along c (towards a neighbouring Zr)", "isotope": "177Hf", "quadrupole_coupling_size_MHz": 31.6, "highest_NQR_line_MHz": 6.77}, "Zr1": {"Vzz_1e21_V_per_m2": -0.43, "asymmetry": 0.0, "isotope": "91Zr", "quadrupole_coupling_size_MHz": 1.82, "highest_NQR_line_MHz": 0.546}, "Zr2": {"Vzz_1e21_V_per_m2": -0.17, "asymmetry": 0.0, "isotope": "91Zr", "quadrupole_coupling_size_MHz": 0.738, "highest_NQR_line_MHz": 0.221}, "Zr3": {"Vzz_1e21_V_per_m2": 0.43, "asymmetry": 0.0, "isotope": "91Zr", "quadrupole_coupling_size_MHz": 1.82, "highest_NQR_line_MHz": 0.546}, "Fe1": {"Vzz_1e21_V_per_m2": -5.23, "asymmetry": 0.0}, "Fe2": {"Vzz_1e21_V_per_m2": -5.09, "asymmetry": 0.0}, "Fe3": {"Vzz_1e21_V_per_m2": -5.19, "asymmetry": 0.01}, "Fe4": {"Vzz_1e21_V_per_m2": -5.14, "asymmetry": 0.01}}}, "structure": {"cell": {"a": 5.008, "c": 24.537}, "sites": [["Hf", "3a", 0, 0, 0], ["Zr", "3a", 0, 0, 0.1247], ["Zr", "3a", 0, 0, 0.4999], ["Zr", "3a", 0, 0, 0.6252], ["Fe", "3a", 0, 0, 0.3126], ["Fe", "3a", 0, 0, 0.8124], ["Fe", "9b", 0.1664, 0.8336, 0.8962], ["Fe", "9b", 0.1667, 0.8333, 0.3954]], "relaxed_in": "r²SCAN", "starting_structure": "a guess, made by putting other elements into another crystal's structure, and relaxing or resizing it with learned potentials"}, "ground_state": {"method": "r²SCAN", "program": "dft", "energy_above_hull_meV_per_atom": 1, "magnetic_order": "ferrimagnetic"}, "notes_on_the_results": {"notes": ["At Hf, a coarser mesh of k-points changes the gradient by 7%.", "At Zr1, Zr2, Zr3, Fe1, Fe2, Fe3 and Fe4, a coarser mesh of k-points may change the gradient by up to a quarter, or by 0.04 × 10²¹ V/m² where it is small."]}, "run_times": {"this_property": ["r²SCAN single point with electric field gradients, 2 runs (12 atoms, spin-polarised): 45 s (500 k-points) and 93 s (1,323 k-points) on 16 vCPUs (AMD EPYC)."]}}